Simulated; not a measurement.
{"formula": "Tl2Ni3PtSe6", "space_group": "P-3m1", "property": "band gap", "method": {"name": "HSE06, without phonons or spin–orbit coupling, but for the values that name the coupling", "program": "dft", "known_error": "In our tests on eight compounds of Cr, Fe, Co or Ni without moments, HSE06's gap was always wider than the measured one, by 0.5 to 2.3 eV, about as much as it lay above plain r²SCAN's."}, "notes": ["HSE06's band edges were sought on its k-mesh, at points where the ground state's bands lie at or near their edges, and where its own levels pointed to a narrower gap. So a place that symmetry doesn't fix is usually taken from those bands, and is only rough.", "The change that spin–orbit coupling makes to the gap is from HSE06 made self-consistent with it.", "Coordinates of k are in the reciprocal axes of the conventional cell."], "structure": {"cell": {"a": 7.205, "c": 5.998}, "sites": [["Tl", "2d", "1/3", "2/3", 0.3372], ["Ni", "3e", 0.5, 0, 0], ["Pt", "1a", 0, 0, 0], ["Se", "6i", 0.1767, 0.8233, 0.8019]], "relaxed_in": "r²SCAN", "starting_structure": "a calculated one from the Open Quantum Materials Database"}, "values": {"band_gap_eV": 0.94, "gap_type": "indirect", "valence_top_at": "near k = (0, 0, 0.34)", "conduction_bottom_at": "H", "least_direct_gap_eV": 1.34, "least_direct_gap_at": "M", "band_gap_with_spin_orbit_eV": 0.87, "least_direct_gap_with_spin_orbit_eV": 1.31}, "ground_state": {"method": "r²SCAN", "program": "dft", "energy_above_hull_meV_per_atom": 11, "band_gap_eV": 0.15, "band_gap_with_spin_orbit_eV": 0.12, "magnetic_order": "none"}, "notes_on_the_results": {"notes": ["The coupling changes the ground state's gap by at most a third, and on average narrows its direct gaps by under a third of the least one, so the bands are taken not to be inverted by it."]}, "run_times": {"this_property": ["HSE06 single point with band energies, 2 runs (12 atoms): 70 s (36 k-points, bands at 5 k-points) and 93 s (80 k-points, bands at 7 k-points) on 16 vCPUs (Intel Xeon).", "HSE06 single point, 2 runs (12 atoms): 47 s (36 k-points) and 66 s (80 k-points) on 16 vCPUs (Intel Xeon).", "HSE06+SOC single point with band energies (12 atoms, 36 k-points, bands at 2 k-points): 4.5 min on 32 vCPUs (Intel Xeon).", "Together these used 3.6 vCPU-hours."]}}